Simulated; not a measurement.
{"formula": "ThRh3", "space_group": "Pm-3m", "property": "orbital make-up of the electronic states", "method": {"name": "r²SCAN, with Löwdin's projections of the states", "program": "our DFT code", "known_error": "In our tests on 61 crystals, our DFT code and VASP agreed within 0.05 eV on a centre and 1 point on a share nine times in ten, but another choice of orbitals often changes a share by 10 to 60% of itself, and typically moves a centre by 0.1 eV, or by 0.3 for an early metal's d and 0.7 for a metal's p."}, "notes": ["Our DFT code projects the states on free atoms' orbitals, made orthogonal by Löwdin's method, and our own script averages over energy, so counts and shares are approximate.", "A shell's centre is the mean energy of the middle 80% of its filled states, over all its element's atoms, and its marks are the means around their 10% and 90% points. Its count includes its share of the bonds, so a formally empty shell has one too.", "Energies are from the Fermi level, and states are counted down to −12 eV, or −17 for Th 6d. A shell may have gaps between its marks, so its centre is a mean and needn't be a level. Weight in a distant band can pull a mark far out, and the centre too.", "Densities of states are of both spins, and are converged to about 5%, except beside narrow peaks and in dips. Those at the Fermi level are averaged over about 0.1 eV, so beside a steep edge they take in its tail.", "The rest of the states lies in shells that aren't named, such as most elements' outer s, or in no orbital, as between the atoms. Most metals' empty p shells aren't projected on, so their neighbours' counts and shares take in part of that weight.", "The d shell of Th is wide enough to take in part of the neighbours' states, so its weight in the filled states and at the Fermi level can be too high.", "The f shell of Th is empty in the free atom, so its count is mixed in from other states, and its weight in the filled states and at the Fermi level depends much on the projection.", "These states are calculated without spin–orbit coupling, which would split Th 5f and Th 6d."], "caution": "The crystal's structure or ground state is in some doubt; see the notes after the results.", "values": {"filled_shells": {"Th 6d": {"electrons_per_atom": 2.7, "centre_eV": -3.03, "lower_mark_eV": -4.5, "upper_mark_eV": -0.9}, "Th 5f": {"electrons_per_atom": 0.8, "centre_eV": -2.02, "lower_mark_eV": -3.8, "upper_mark_eV": -0.7}, "Rh 4d": {"electrons_per_atom": 8.2, "centre_eV": -2.33, "lower_mark_eV": -4.1, "upper_mark_eV": -0.8}}, "states_at_the_fermi_level_per_eV_per_atom": 0.77, "mean_states_per_eV_per_atom_in_ranges_from_the_fermi_level": {"−1.5 to 0 eV": 1.33, "−0.3 to 0 eV": 0.8, "0 to 0.3 eV": 0.91, "0 to 1.5 eV": 0.46}, "shares_at_the_fermi_level_percent": {"Rh 4d": 73, "Th 6d": 11, "Th 5f": 3, "the rest": 14}, "states_at_the_fermi_level_per_eV_per_atom_of_its_element": {"Th 6d": 0.33, "Th 5f": 0.083, "Rh 4d": 0.75}}, "structure": {"cell": {"a": 4.103}, "sites": [["Th", "1a", 0, 0, 0], ["Rh", "3c", 0, 0.5, 0.5]], "relaxed_in": "r²SCAN", "starting_structure": "a measured one from the Crystallography Open Database"}, "ground_state": {"method": "r²SCAN", "program": "our DFT code", "energy_above_hull_meV_per_atom": 0, "magnetic_order": "none"}, "notes_on_the_results": {"notes": ["Within 1.5 eV of the Fermi level the density of states, per eV and atom and averaged over about 0.1 eV, is highest (2.71) at the lower end of that range. Within 1.5 eV of the Fermi level it is lowest (0.077) at the upper end of that range.", "The remaining notes are on the crystal's structure and ground state.", "Learned potentials relaxed some other structures of this formula and put them higher, and DFT didn't calculate them, so one may still be lower."]}, "run_times": {"this_property": ["Our DFT code, r²SCAN single point with density of states (4 atoms, 9×9×9 k-mesh, 16×16×16 k-mesh for the density of states): 10 s on 4 vCPUs (AMD EPYC)."]}}